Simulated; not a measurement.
{"series": "P in place of the Si on the dangling bonds in a stack of SiO₂ on the polar faces of 4H-SiC", "what_changes": "the site", "about": "These values are gathered from the members' own records, and the series may have further members that aren't given here. A pair of members is compared in the methods that have both. The methods disagree on it if two put it in opposite orders, each by more than any stated margin, and it's otherwise too close to tell if one is within that margin. Signs are counted likewise. A percentage is null where the mean size is within the margin. Agreement between methods doesn't show that they're right.", "quantities": [{"quantity": "the energy that passivation takes up, in eV, with atoms exchanged with their elements and the Fermi level at mid-gap in 4H-SiC", "methods_and_checks": ["Plane-wave PAW DFT, with waves that fade out about a cutoff of 510 eV and end at 561, the one k-point (¼, ¼, ¼) and 0.01 eV of Gaussian smearing. The meta-GGA r²SCAN and the screened hybrid HSE06 each relaxed all the atoms, at a fixed lattice. The learned potential PET-MAD proposed the forms. Each defect is in its lowest held charge, and a group such as OH is whole unless a note says otherwise. A layer's band edges are calculated apart, in the same functional on a k-mesh, and lined up by the potential at its inner atoms. They are the bulk material's, and lack a thin layer's confinement, though a monolayer's are those of the lone sheet. A crystal's have r²SCAN's shift from spin–orbit coupling, which nothing else has, and a glass's lie in the tails of its bands. Against 10 measured activation energies of H₂'s reaction with dangling bonds and of the H's loss, with zero-point terms, HSE06 was 0.35 eV off on average (16% of their size). That missed our marks, but beat predicting no change between like cases. The others' mean misses were: HISS 0.36 eV (17%), r²SCAN 0.39 eV (18%). At the Si and Ge of a channel, its barriers counted from H₂ in the gas were on average 0.33 eV too low (21%), and its energies to free an H atom 0.48 eV too high (18%). Some of the measured barriers count from H₂ dissolved in the oxide, which could move that first error by 0.1 eV (6%) either way. Those are all in Si, SiGe, SiC or SiO₂, and no other material's, passivant's or step's energy was checked. r²SCAN's anharmonic X–H stretches were on average 2.6% from 12 measured ones, some of them on free surfaces. That failed our check, as it did no better between like cases than predicting no change. Against 10 measured levels of dangling bonds at Si and SiC under SiO₂, HSE06 was 0.58 eV off on average (28% of the gap). That failed our check, as it did no better between like cases than predicting no change. On Si its +1/0 levels were on average 0.31 eV too low (28%), and its 0/−1 levels 0.13 eV too high (12%). On SiC those of a C adatom over a second-layer C, which may not be the measured centre, were 2.01 eV too high (62%). On the hollow site, which was tried afterwards, its +1/0 level was 0.43 eV too low (13%), and its 0/−1 level 0.92 eV too high (28%). Against 46 measured levels of main-group defects in bulk crystals, placed in the middle of such stacks' channels, HSE06 gave a value for 43, and was 0.13 eV off on average (7% of the gap). That missed our marks, but beat predicting no change between like cases. Against 24 measured levels of transition metals placed likewise, HSE06 was 0.18 eV off on average (13% of the gap). That passed our check. Against 9 measured levels in insulators, which are less surely assigned, HSE06 gave a value for 7, and was 0.54 eV off on average (8% of the insulator's calculated gap), mostly too low. That missed our marks, but beat predicting no change between like cases. Against 36 measured valence offsets at insulators, HSE06 was 0.73 eV off on average (36% of their size), mostly too low. That missed our marks, but beat predicting no change between like cases. HSE06's isotropic hyperfine couplings were a median of 22% from 9 measured ones. That missed our marks, but beat predicting no change between like cases. For SiO₂ on the polar faces of 4H-SiC, the HSE06 barrier for holes from 4H-SiC into amorphous SiO₂, at its (0001) face, is 0.64 eV (23%) under the median of 4 laboratories' measurements, which span 1.1 eV. For SiO₂ on the polar faces of 4H-SiC, the HSE06 barrier for electrons from the valence edge of 4H-SiC into amorphous SiO₂, at its (0001) face, is 0.72 eV (12%) under one laboratory's measurement."], "members": [{"member": "a dangling bond on Si, backed by three C, at H183, 0.8 Å into the 4H-SiC from interface 1, the Si face, (0001), of 4H-SiC under SiO₂", "note": "At mid-gap HSE06 has the charge +1 when bare, and 0 with the passivant.", "HSE06": -0.07, "HISS": -0.02, "r²SCAN": -0.13}, {"member": "a dangling bond on Si, backed by three O, at H189, 4.6 Å into the amorphous SiO₂ from interface 1, the Si face, (0001), of 4H-SiC under SiO₂", "note": "At mid-gap HSE06 has the charge +1 when bare, and 0 with the passivant.", "HSE06": 0.96, "HISS": 1.14, "r²SCAN": 0.87}], "agreement": {"margin": 0.05, "all methods": {"on_each_member's_sign": {"agree": 1, "disagree": 0, "too_close_to_tell": 1}, "on_each_pair's_order": {"agree": 1, "disagree": 0}}, "HISS against HSE06": {"on_each_member's_sign": {"agree": 1, "disagree": 0, "too_close_to_tell": 1}, "on_each_pair's_order": {"agree": 1, "disagree": 0}, "mean_difference": 0.115, "mean_absolute_difference_as_percent_of_the_mean_size": 22.3, "mean_absolute_difference_in_changes_between_members_as_percent_of_their_mean_size": 12.6}, "r²SCAN against HSE06": {"on_each_member's_sign": {"agree": 2, "disagree": 0}, "on_each_pair's_order": {"agree": 1, "disagree": 0}, "mean_difference": -0.075, "mean_absolute_difference_as_percent_of_the_mean_size": 14.6, "mean_absolute_difference_in_changes_between_members_as_percent_of_their_mean_size": 2.9}}}, {"quantity": "the level +1/0 with the passivant, in eV over the valence edge of 4H-SiC", "methods_and_checks": ["Plane-wave PAW DFT, with waves that fade out about a cutoff of 510 eV and end at 561, the one k-point (¼, ¼, ¼) and 0.01 eV of Gaussian smearing. The meta-GGA r²SCAN and the screened hybrid HSE06 each relaxed all the atoms, at a fixed lattice. The learned potential PET-MAD proposed the forms. Each defect is in its lowest held charge, and a group such as OH is whole unless a note says otherwise. A layer's band edges are calculated apart, in the same functional on a k-mesh, and lined up by the potential at its inner atoms. They are the bulk material's, and lack a thin layer's confinement, though a monolayer's are those of the lone sheet. A crystal's have r²SCAN's shift from spin–orbit coupling, which nothing else has, and a glass's lie in the tails of its bands. Against 10 measured activation energies of H₂'s reaction with dangling bonds and of the H's loss, with zero-point terms, HSE06 was 0.35 eV off on average (16% of their size). That missed our marks, but beat predicting no change between like cases. The others' mean misses were: HISS 0.36 eV (17%), r²SCAN 0.39 eV (18%). At the Si and Ge of a channel, its barriers counted from H₂ in the gas were on average 0.33 eV too low (21%), and its energies to free an H atom 0.48 eV too high (18%). Some of the measured barriers count from H₂ dissolved in the oxide, which could move that first error by 0.1 eV (6%) either way. Those are all in Si, SiGe, SiC or SiO₂, and no other material's, passivant's or step's energy was checked. r²SCAN's anharmonic X–H stretches were on average 2.6% from 12 measured ones, some of them on free surfaces. That failed our check, as it did no better between like cases than predicting no change. Against 10 measured levels of dangling bonds at Si and SiC under SiO₂, HSE06 was 0.58 eV off on average (28% of the gap). That failed our check, as it did no better between like cases than predicting no change. On Si its +1/0 levels were on average 0.31 eV too low (28%), and its 0/−1 levels 0.13 eV too high (12%). On SiC those of a C adatom over a second-layer C, which may not be the measured centre, were 2.01 eV too high (62%). On the hollow site, which was tried afterwards, its +1/0 level was 0.43 eV too low (13%), and its 0/−1 level 0.92 eV too high (28%). Against 46 measured levels of main-group defects in bulk crystals, placed in the middle of such stacks' channels, HSE06 gave a value for 43, and was 0.13 eV off on average (7% of the gap). That missed our marks, but beat predicting no change between like cases. Against 24 measured levels of transition metals placed likewise, HSE06 was 0.18 eV off on average (13% of the gap). That passed our check. Against 9 measured levels in insulators, which are less surely assigned, HSE06 gave a value for 7, and was 0.54 eV off on average (8% of the insulator's calculated gap), mostly too low. That missed our marks, but beat predicting no change between like cases. Against 36 measured valence offsets at insulators, HSE06 was 0.73 eV off on average (36% of their size), mostly too low. That missed our marks, but beat predicting no change between like cases. HSE06's isotropic hyperfine couplings were a median of 22% from 9 measured ones. That missed our marks, but beat predicting no change between like cases. For SiO₂ on the polar faces of 4H-SiC, the HSE06 barrier for holes from 4H-SiC into amorphous SiO₂, at its (0001) face, is 0.64 eV (23%) under the median of 4 laboratories' measurements, which span 1.1 eV. For SiO₂ on the polar faces of 4H-SiC, the HSE06 barrier for electrons from the valence edge of 4H-SiC into amorphous SiO₂, at its (0001) face, is 0.72 eV (12%) under one laboratory's measurement."], "members": [{"member": "a dangling bond on Si, backed by three C, at H183, 0.8 Å into the 4H-SiC from interface 1, the Si face, (0001), of 4H-SiC under SiO₂", "HSE06": 0.85, "HISS": 1.17, "TASK": 0.61, "r²SCAN": 0.51}, {"member": "a dangling bond on Si, backed by three O, at H189, 4.6 Å into the amorphous SiO₂ from interface 1, the Si face, (0001), of 4H-SiC under SiO₂", "HSE06": -0.22, "HISS": 0.14, "TASK": -0.53, "r²SCAN": -0.57}], "agreement": {"margin": 0.05, "HISS against HSE06": {"on_each_member's_sign": {"agree": 1, "disagree": 1}, "on_each_pair's_order": {"agree": 1, "disagree": 0}, "mean_difference": 0.34, "mean_absolute_difference_as_percent_of_the_mean_size": 63.6, "mean_absolute_difference_in_changes_between_members_as_percent_of_their_mean_size": 3.7}, "TASK against HSE06": {"on_each_member's_sign": {"agree": 2, "disagree": 0}, "on_each_pair's_order": {"agree": 1, "disagree": 0}, "mean_difference": -0.275, "mean_absolute_difference_as_percent_of_the_mean_size": 51.4, "mean_absolute_difference_in_changes_between_members_as_percent_of_their_mean_size": 6.5}, "r²SCAN against HSE06": {"on_each_member's_sign": {"agree": 2, "disagree": 0}, "on_each_pair's_order": {"agree": 1, "disagree": 0}, "mean_difference": -0.345, "mean_absolute_difference_as_percent_of_the_mean_size": 64.5, "mean_absolute_difference_in_changes_between_members_as_percent_of_their_mean_size": 0.9}}}]}